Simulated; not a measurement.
{"formula": "Yb2CdSe4", "space_group": "Fd-3m", "property": "Bader charges", "method": {"name": "r²SCAN+rVV10, with Bader's analysis of the density", "program": "our DFT code", "known_error": "In our tests on over 100 crystals, our DFT code's and VASP's mean charges of an element differed by 0.01 e in the median, and by about 0.3 e at most, in perchlorates, where our DFT code's match a calculation with all the electrons."}, "notes": ["A Bader charge is not an oxidation state: in a salt it's usually smaller, and in an alloy it also counts how the atoms share the space.", "Our own script averages the atoms' charges, and gives any maximum of the density on a bond between two like atoms of a non-metal or metalloid to those atoms.", "Electrons between the atoms, as in an electride, count as an atom's unless the density has a maximum there.", "The values leave out spin–orbit coupling.", "The remaining notes are on the crystal's structure and ground state.", "r²SCAN binds trivalent Yb too weakly, by about 0.6 eV for each Yb atom beyond its usual error, and divalent YbCl₂ by 0.4, in our tests against measurement. It also puts Yb's filled 4f levels too high, which narrows the gap of a compound of divalent Yb or closes it.", "r²SCAN+rVV10 can give a metal moments that are too large, or that the real one lacks, and can choose the wrong order."], "caution": "The crystal's structure or ground state is in some doubt; see the notes after the results.", "structure": {"origin_choice": 2, "cell": {"a": 11.569}, "sites": [["Yb", "16c", 0, 0, 0], ["Cd", "8b", 0.375, 0.375, 0.375], ["Se", "32e", 0.2433, 0.2433, 0.2433]], "relaxed_in": "r²SCAN+rVV10", "starting_structure": "a measured one from the Crystallography Open Database"}, "values": {"mean_charges_e": {"Yb": 1.77, "Cd": 0.88, "Se": -1.1}, "mean_basin_volumes_Å3": {"Yb": 15.2, "Cd": 22.3, "Se": 35.2}}, "ground_state": {"method": "r²SCAN+rVV10", "program": "our DFT code", "energy_above_hull_meV_per_atom": 66, "magnetic_order": "antiferromagnetic", "kind_of_order_is_decided_in_this_method": false}, "notes_on_the_results": {"notes": ["The remaining notes are on the crystal's structure and ground state.", "The magnetic order is undecided, since the lowest states are too close to rank with confidence.", "In its magnetic order, a distortion shifts atoms by up to 0.01 Å, which is averaged out in the structure that is given.", "With an open 4f shell on Yb, the crystal may really have a gap: in our tests r²SCAN left none in NaYbS₂, to which HSE06 gave 2.2 eV.", "Spin–orbit coupling takes the ground state's density of states at the Fermi level from 0.52 to 0.86 per eV per atom. So large a change may come from a sharp peak, and is then unreliable."]}, "run_times": {"this_property": ["Our DFT code, r²SCAN+rVV10 single point with Bader charges (28 atoms, 108 k-points, spin-polarised): 2.0 min on 16 vCPUs (Intel Xeon)."]}}